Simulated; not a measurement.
{"formula": "MgVO3", "space_group": "Pnma", "property": "orbital make-up of the electronic states", "method": {"name": "r²SCAN+U (U = 1 eV on V), with Löwdin's projections of the states", "program": "our DFT code", "known_error": "In our tests on eleven compounds of Cr to Ni, VASP's U, which acts on other orbitals than our DFT code's, gave the d states 1 to 9 points more of the valence edge, in one made the lowest empty state another band's, and moved the d states' centre up by up to 0.4 eV and the anion's p down by up to 0.6 in the five where those were compared, while another choice of orbitals often changes a share by 10 to 60% of itself."}, "notes": ["Our DFT code projects the states on free atoms' orbitals, made orthogonal by Löwdin's method, and our own script averages over energy, so counts and shares are approximate.", "A shell's centre is the mean energy of the middle 80% of its filled states, over all its element's atoms, and its marks are the means around their 10% and 90% points. Its count includes its share of the bonds, so a formally empty shell has one too.", "What a shell has below the lowest energy that is counted, as in the 2s bands of N, O and F, is left out, so its count can be short.", "Energies are from the valence-band top, and states are counted down to −12 eV. A shell may have gaps between its marks, so its centre is a mean and needn't be a level. Weight in a distant band can pull a mark far out, and the centre too.", "The U lowers the filled states of the shell that it acts on and raises the empty ones, so these figures depend on its size.", "The shares of the highest filled and the lowest empty state are means over any states that are degenerate with them. Those within 0.3 eV can differ, since a flatter band nearby can outweigh that state.", "The rest of the states lies in shells that aren't named, such as most elements' outer s, or in no orbital, as between the atoms. Most metals' empty p shells aren't projected on, so their neighbours' counts and shares take in part of that weight.", "The remaining notes are on the crystal's structure and ground state.", "r²SCAN+U can choose the wrong magnetic order, or give one to a crystal that really has none.", "A U can give moments to a compound with one d electron that really has none, as it does the metal SrVO₃, and VO₂, whose ions really pair."], "caution": "The crystal's structure or ground state is in some doubt; see the notes after the results.", "structure": {"cell": {"a": 5.155, "b": 7.388, "c": 5.002}, "sites": [["Mg", "4c", 0.0567, 0.25, 0.4918], ["V", "4a", 0, 0, 0], ["O", "4c", 0.4417, 0.25, 0.6224], ["O", "8d", 0.1979, 0.5642, 0.6754]], "relaxed_in": "r²SCAN+U (U = 1 eV on V)", "starting_structure": "a calculated one from the Alexandria database"}, "values": {"filled_shells": {"V 3d": {"electrons_per_atom": 2.9, "centre_eV": -3.67, "lower_mark_eV": -6.1, "upper_mark_eV": -0.2}, "O 2p": {"electrons_per_atom": 5.1, "centre_eV": -3.76, "lower_mark_eV": -5.9, "upper_mark_eV": -1.9}}, "shares_within_0.3_eV_of_the_valence_band_top_percent": {"V 3d": 68, "O 2p": 30, "the rest": 2}, "shares_within_0.3_eV_of_the_conduction_band_bottom_percent": {"V 3d": 87, "O 2p": 12, "the rest": 1}, "shares_of_the_highest_filled_state_percent": {"V 3d": 64, "O 2p": 34, "the rest": 2}, "shares_of_the_lowest_empty_state_percent": {"V 3d": 91, "O 2p": 8, "the rest": 1}}, "ground_state": {"method": "r²SCAN+U", "program": "our DFT code", "energy_above_hull_meV_per_atom": 79, "magnetic_order": "antiferromagnetic"}, "notes_on_the_results": {"notes": ["The remaining notes are on the crystal's structure and ground state.", "The crystal lies 79 meV per atom above another structure of this formula, one from the Materials Project in space group Cmcm.", "The electrons with a U may settle in several states, and this is the lowest that a search found in this cell."]}, "run_times": {"this_property": ["Our DFT code, r²SCAN+U single point with density of states (20 atoms, 144 k-points, 968-point k-mesh for the density of states, spin-polarised): 76 s on 16 vCPUs (AMD EPYC)."]}}